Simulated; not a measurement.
{"material": "amorphous SiO₂/largely crystalline HfO₂ with an oxide layer of 75% Li and 25% Th", "family": "dipole layers between amorphous silica and largely crystalline hafnia", "design": {"dopant": "Th", "codopant": "Li", "share": 75}, "added_cations_1e14_per_cm2": {"Li": 5.44, "Th": 1.81}, "method": "Learned potentials made this structure. NEP89 quenched the two films, and PET-MAD relaxed them, and then, with every mass set to 25 u, melted the middle of the stack at 5000 K, held it at 3200 K for 4.5 ps, cooled it to 1400 K in 9 ps and then to 100 K, and relaxed it. r²SCAN at 500 eV (PAW, Γ point, dipole correction) then relaxed it for up to 12 steps, towards 0.12 eV/Å. Atoms tagged 0 stayed where the potentials put them, and those tagged 2 moved as one body. The undoped stacks' and crystalline oxides' values were calculated beforehand in the DFT code, with the same PAW files. A threshold shift is the vacuum step of a blank, which is the same stack with a layer of HfO₂, less this stack's.", "check_against_measurements": "This method missed its check: for six elements, differences between mean shifts were 0.32 V off, where 0.25 was allowed and predicting no change gives 0.44. That supports a large change's direction, and not its size. The other quantities are unchecked. No measured shift was compared for Li. No measured shift was compared for Th.", "limits": "There is no silicon channel, gate metal or fixed charge, and the layer was put at the interface by hand. The potentials have no explicit long-range electrostatics. PET-MAD's energies favour large dipoles more than r²SCAN's do, so it probably exaggerates differences between layers. The slab's free faces can set its gap. The melt's height is fixed by an assumed volume for each oxide, which the added thickness mostly repeats.", "note": "This is one small glass. Its step scatters from glass to glass by 0.6 to 1.2 V, depending on the layer, so only the mean of many is a prediction. A state's shares are as the DFT code divides it among the atoms, and another division would give other shares.", "zero_of_the_shifts": "The blank only adds HfO₂ to HfO₂, which should shift nothing, yet its vacuum step lies 0.26 ± 0.05 V from that of the stack with no layer, for an unknown cause. So the zero of these shifts is unsure by about that much, and those from the blank were mostly more negative than the measured ones.", "threshold_shift_of_all_cells_V": {"mean": -0.895, "standard_error": 0.072, "cells": 128, "mean_from_the_stack_with_no_layer": -0.631}, "r2SCAN": {"vacuum_step_hafnia_less_silica_eV": -0.016, "slab_gap_eV": 4.282, "highest_filled_state_shares": {"O": 0.95, "Si": 0.0, "Hf": 0.04, "Li": 0.0, "Th": 0.0}, "lowest_empty_state_shares": {"O": 0.66, "Si": 0.19, "Hf": 0.05, "Li": 0.09, "Th": 0.01}, "threshold_shift_V": -1.907, "largest_force_left_eV_per_angstrom": 0.09, "dopants": {"Li": {"effective_coordination_number": 2.82, "oxygen_bond_angstrom": 1.968, "share_of_its_oxygens_on_Si": 0.5, "share_of_its_oxygens_on_Hf": 0.61}, "Th": {"effective_coordination_number": 5.34, "oxygen_bond_angstrom": 2.303, "share_of_its_oxygens_on_Si": 0.67, "share_of_its_oxygens_on_Hf": 0.25}}, "Si_O_Si_bridges": 42, "oxygens_on_one_Si": 12, "O_O_bonds": 0}, "structure_from_the_learned_potentials": {"cell_angstrom": [10.5, 10.5, 28.0], "elements": "O O O O O Si O Si O O O O Si O Si O Si O Si O O O O Si O Si Si Si O Si O O O Si O Si Si O Si Si O O Si O O Si O Si O O O O O O O Si Si O O O O Si O O O O O O Si O O Si O O O O Hf O Hf Hf Hf Hf O O O O O O O Hf O O O O O O Hf O Hf Hf O O O O O O Hf O O O O Hf O Hf O O O Hf O Hf O O O O Hf O O O O O Hf Hf Hf O O Hf Hf O O Hf O Hf Hf Hf Li Li Li O Th Li O O O Li O O Li O Th", "tags": "111010001010100110011111111010010001111111010010001100111010000001000010112111222221212221211121221211112122112121212222221122122212111112112112111111111111111", "positions_angstrom": [[4.853, 1.282, 10.496], [2.459, 7.693, 9.927], [3.594, 6.153, 11.741], [7.817, 4.798, 8.066], [9.902, 6.574, 14.174], [1.522, 1.25, 6.315], [5.402, 3.393, 7.809], [4.64, 0.647, 6.446], [6.491, 7.903, 11.865], [2.52, 8.545, 5.495], [4.033, 4.386, 9.91], [1.077, 5.396, 6.796], [4.665, 0.026, 9.464], [9.558, 6.74, 8.027], [8.636, 4.002, 6.909], [9.431, 0.884, 9.091], [2.724, 7.496, 11.528], [3.071, 0.876, 6.201], [10.462, 2.067, 8.668], [3.687, 8.734, 11.992], [1.298, 7.395, 12.282], [7.636, 6.925, 9.741], [3.635, 1.061, 12.828], [10.354, 7.603, 13.041], [7.946, 1.702, 11.074], [10.362, 0.114, 13.18], [7.956, 10.493, 15.111], [1.106, 8.886, 6.212], [9.097, 7.642, 11.931], [4.436, 5.568, 5.814], [0.708, 10.421, 5.752], [0.488, 2.802, 9.974], [4.964, 9.688, 5.812], [10.241, 6.297, 6.607], [1.336, 2.779, 5.709], [5.265, 8.851, 12.543], [3.049, 4.702, 11.251], [5.856, 10.347, 12.407], [5.079, 1.243, 12.152], [8.82, 0.478, 10.54], [1.53, 4.956, 10.74], [9.487, 5.015, 10.072], [2.011, 4.146, 6.342], [10.045, 0.174, 11.592], [1.316, 8.785, 7.839], [4.153, 4.334, 8.293], [2.98, 3.693, 12.495], [5.995, 3.208, 6.284], [0.04, 7.7, 5.829], [4.352, 5.691, 7.434], [8.108, 9.518, 10.352], [0.044, 9.098, 13.65], [7.597, 3.036, 6.179], [9.241, 5.176, 5.94], [3.012, 10.21, 9.439], [0.127, 4.133, 10.858], [7.855, 8.051, 10.948], [9.753, 3.099, 7.65], [6.666, 0.966, 15.023], [5.626, 4.54, 5.42], [3.855, 8.33, 7.734], [4.02, 8.399, 6.104], [4.667, 7.1, 5.368], [5.421, 1.825, 5.68], [1.115, 1.322, 7.86], [5.416, 9.196, 9.786], [2.792, 3.655, 7.695], [5.012, 0.698, 8.03], [2.661, 8.774, 8.756], [3.067, 4.83, 5.3], [5.857, 2.585, 12.463], [8.626, 5.834, 8.995], [5.533, 5.425, 18.912], [5.961, 9.027, 18.622], [2.309, 2.087, 22.699], [1.957, 3.121, 18.369], [3.998, 9.332, 18.492], [8.597, 0.322, 16.583], [7.559, 8.485, 22.272], [2.308, 5.898, 21.177], [0.559, 8.486, 22.275], [0.559, 3.234, 22.274], [7.559, 7.012, 20.884], [9.467, 5.818, 18.994], [0.558, 9.736, 20.69], [1.195, 0.971, 13.35], [0.56, 1.763, 20.884], [5.81, 7.34, 22.698], [0.559, 4.486, 20.692], [9.492, 6.88, 17.298], [9.307, 9.779, 22.645], [0.676, 8.066, 16.942], [2.203, 5.629, 19.069], [2.226, 8.296, 18.885], [9.308, 2.087, 22.698], [7.723, 6.42, 16.499], [4.06, 8.484, 22.275], [7.558, 1.762, 20.884], [2.563, 2.364, 13.958], [5.808, 5.898, 21.176], [7.526, 5.045, 12.86], [0.815, 0.472, 17.0], [4.318, 2.471, 18.063], [0.544, 5.488, 16.902], [2.308, 7.338, 22.7], [1.299, 2.548, 15.64], [5.808, 0.649, 21.174], [9.309, 7.338, 22.7], [2.4, 0.355, 18.977], [5.262, 8.346, 14.039], [4.057, 4.484, 20.693], [0.384, 4.343, 18.598], [7.558, 9.735, 20.688], [3.799, 4.266, 18.665], [4.057, 9.734, 20.691], [3.903, 7.946, 16.979], [2.306, 9.78, 22.648], [2.308, 0.649, 21.175], [0.559, 7.012, 20.885], [9.309, 0.65, 21.173], [5.808, 2.089, 22.699], [5.808, 4.53, 22.65], [9.167, 3.306, 15.104], [9.552, 3.014, 17.975], [7.558, 3.234, 22.275], [4.059, 1.762, 20.885], [3.712, 5.275, 16.955], [4.058, 7.011, 20.888], [7.556, 4.485, 20.691], [2.306, 4.529, 22.651], [5.636, 1.801, 16.634], [9.309, 5.899, 21.175], [7.707, 9.982, 18.519], [3.828, 2.152, 15.461], [6.67, 1.2, 18.289], [2.3, 6.871, 17.41], [2.578, 1.583, 17.19], [9.308, 4.528, 22.648], [9.439, 0.424, 19.142], [9.925, 1.973, 16.357], [5.809, 9.78, 22.647], [0.568, 9.605, 18.49], [5.886, 5.484, 16.843], [4.059, 3.234, 22.276], [6.354, 2.535, 10.388], [4.532, 9.02, 15.589], [10.337, 4.867, 14.957], [7.862, 8.948, 14.88], [8.032, 3.054, 13.167], [7.701, 2.865, 18.958], [6.404, 3.616, 16.658], [9.157, 8.528, 18.354], [5.6, 5.814, 14.962], [5.603, 7.651, 8.965], [9.117, 0.721, 14.09], [10.132, 3.706, 12.303], [2.337, 0.268, 11.743], [4.147, 0.12, 16.94], [7.232, 6.857, 14.11]]}, "structure_after_r2SCAN": {"cell_angstrom": [10.5, 10.5, 28.0], "elements": "O O O O O Si O Si O O O O Si O Si O Si O Si O O O O Si O Si Si Si O Si O O O Si O Si Si O Si Si O O Si O O Si O Si O O O O O O O Si Si O O O O Si O O O O O O Si O O Si O O O O Hf O Hf Hf Hf Hf O O O O O O O Hf O O O O O O Hf O Hf Hf O O O O O O Hf O O O O Hf O Hf O O O Hf O Hf O O O O Hf O O O O O Hf Hf Hf O O Hf Hf O O Hf O Hf Hf Hf Li Li Li O Th Li O O O Li O O Li O Th", "tags": "111010001010100110011111111010010001111111010010001100111010000001000010112111222221212221211121221211112122112121212222221122122212111112112112111111111111111", "positions_angstrom": [[4.867, 1.292, 10.495], [2.458, 7.698, 9.924], [3.639, 6.203, 11.713], [7.817, 4.798, 8.066], [9.952, 6.693, 14.211], [1.522, 1.25, 6.315], [5.402, 3.393, 7.809], [4.64, 0.647, 6.446], [6.525, 7.933, 11.805], [2.52, 8.545, 5.495], [4.071, 4.42, 9.898], [1.077, 5.396, 6.796], [4.652, 0.042, 9.467], [9.558, 6.74, 8.027], [8.636, 4.002, 6.909], [9.43, 0.884, 9.054], [2.75, 7.529, 11.518], [3.071, 0.876, 6.201], [10.462, 2.067, 8.668], [3.697, 8.796, 11.971], [1.334, 7.411, 12.283], [7.66, 6.943, 9.734], [3.776, 1.086, 12.911], [10.403, 7.683, 13.041], [8.004, 1.725, 11.058], [10.462, 0.196, 13.107], [8.027, 10.633, 14.957], [1.106, 8.886, 6.212], [9.144, 7.699, 11.926], [4.436, 5.568, 5.814], [0.708, 10.421, 5.752], [0.498, 2.823, 9.954], [4.964, 9.688, 5.812], [10.241, 6.297, 6.607], [1.336, 2.779, 5.709], [5.311, 8.888, 12.488], [3.091, 4.75, 11.222], [5.932, 10.373, 12.364], [5.163, 1.286, 12.143], [8.86, 0.493, 10.521], [1.577, 4.988, 10.686], [9.514, 5.027, 10.056], [2.011, 4.146, 6.342], [10.11, 0.193, 11.53], [1.316, 8.785, 7.839], [4.153, 4.334, 8.293], [3.048, 3.742, 12.454], [5.995, 3.208, 6.284], [0.04, 7.7, 5.829], [4.352, 5.691, 7.434], [8.14, 9.538, 10.316], [0.134, 9.183, 13.603], [7.597, 3.036, 6.179], [9.241, 5.176, 5.94], [3.015, 10.214, 9.412], [0.176, 4.162, 10.834], [7.904, 8.081, 10.928], [9.753, 3.099, 7.65], [6.796, 1.188, 14.874], [5.626, 4.54, 5.42], [3.855, 8.33, 7.734], [4.02, 8.399, 6.104], [4.667, 7.1, 5.368], [5.421, 1.825, 5.68], [1.115, 1.322, 7.86], [5.401, 9.21, 9.804], [2.792, 3.655, 7.695], [5.012, 0.698, 8.03], [2.661, 8.774, 8.756], [3.067, 4.83, 5.3], [5.925, 2.655, 12.363], [8.626, 5.834, 8.995], [5.687, 5.582, 18.816], [6.126, 9.068, 18.473], [2.48, 2.219, 22.552], [2.109, 3.258, 18.228], [4.171, 9.438, 18.358], [8.658, 0.401, 16.446], [7.73, 8.616, 22.125], [2.478, 6.03, 21.029], [0.729, 8.618, 22.127], [0.73, 3.366, 22.127], [7.73, 7.143, 20.737], [9.646, 5.974, 18.819], [0.729, 9.868, 20.542], [1.321, 0.999, 13.282], [0.73, 1.895, 20.737], [5.98, 7.472, 22.551], [0.73, 4.618, 20.544], [9.672, 6.995, 17.098], [9.477, 9.91, 22.498], [0.856, 8.183, 16.789], [2.359, 5.752, 18.925], [2.398, 8.403, 18.752], [9.478, 2.219, 22.55], [7.842, 6.586, 16.382], [4.23, 8.616, 22.128], [7.728, 1.894, 20.736], [2.66, 2.442, 13.921], [5.978, 6.03, 21.029], [7.667, 5.152, 12.712], [0.947, 0.569, 16.875], [4.447, 2.579, 17.976], [0.715, 5.582, 16.737], [2.479, 7.47, 22.553], [1.38, 2.647, 15.535], [5.978, 0.781, 21.026], [9.479, 7.47, 22.552], [2.561, 0.466, 18.835], [5.284, 8.331, 13.964], [4.227, 4.616, 20.546], [0.538, 4.481, 18.458], [7.729, 9.867, 20.541], [3.942, 4.392, 18.541], [4.227, 9.866, 20.544], [4.063, 8.075, 16.837], [2.477, 9.911, 22.501], [2.478, 0.781, 21.027], [0.729, 7.144, 20.738], [9.479, 0.782, 21.026], [5.979, 2.22, 22.552], [5.978, 4.662, 22.503], [9.24, 3.384, 15.064], [9.706, 3.13, 17.89], [7.729, 3.366, 22.127], [4.229, 1.894, 20.738], [3.912, 5.408, 16.85], [4.229, 7.143, 20.741], [7.727, 4.617, 20.544], [2.476, 4.661, 22.504], [5.772, 1.911, 16.59], [9.479, 6.031, 21.028], [7.857, 10.045, 18.398], [3.952, 2.315, 15.406], [6.755, 1.246, 18.244], [2.475, 6.997, 17.269], [2.71, 1.7, 17.096], [9.478, 4.66, 22.5], [9.595, 0.521, 18.98], [10.022, 2.048, 16.295], [5.98, 9.912, 22.5], [0.72, 9.7, 18.355], [6.093, 5.565, 16.793], [4.229, 3.366, 22.128], [6.411, 2.562, 10.41], [4.619, 9.185, 15.471], [10.484, 4.896, 14.874], [7.877, 9.112, 14.622], [8.095, 3.147, 13.13], [7.804, 3.013, 18.783], [6.639, 3.687, 16.762], [9.324, 8.632, 18.17], [5.794, 5.705, 14.879], [5.652, 7.673, 8.991], [9.232, 0.849, 13.984], [10.232, 3.749, 12.295], [2.558, 0.033, 12.04], [4.315, 0.241, 16.814], [7.298, 6.91, 14.02]]}, "run_times": ["melt and quench of 2 cells with the learned potential PET-MAD, 64 runs (159 atoms): 2,558 to 6,768 s each on 4 vCPUs (AMD EPYC, Intel Xeon).", "r²SCAN relaxation, 128 runs (159 atoms): 116 to 1,027 s each on 16 vCPUs (AMD EPYC, Intel Xeon).", "HSE06 single point, 4 runs (159 atoms): 545 to 753 s each on 16 vCPUs (Intel Xeon)."]}